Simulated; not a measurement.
{"material": "amorphous SiO₂/largely crystalline HfO₂ with an oxide layer of 50% Al and 50% Ta", "family": "dipole layers between amorphous silica and largely crystalline hafnia", "design": {"dopant": "Ta", "codopant": "Al", "share": 50}, "added_cations_1e14_per_cm2": {"Al": 3.63, "Ta": 3.63}, "method": "Learned potentials made this structure. NEP89 quenched the two films, and PET-MAD relaxed them, and then, with every mass set to 25 u, melted the middle of the stack at 5000 K, held it at 3200 K for 4.5 ps, cooled it to 1400 K in 9 ps and then to 100 K, and relaxed it. r²SCAN at 500 eV (PAW, Γ point, dipole correction) then relaxed it for up to 12 steps, towards 0.12 eV/Å. Atoms tagged 0 stayed where the potentials put them, and those tagged 2 moved as one body. The undoped stacks' and crystalline oxides' values were calculated beforehand in the DFT code, with the same PAW files. A threshold shift is the vacuum step of a blank, which is the same stack with a layer of HfO₂, less this stack's.", "check_against_measurements": "This method missed its check: for six elements, differences between mean shifts were 0.32 V off, where 0.25 was allowed and predicting no change gives 0.44. That supports a large change's direction, and not its size. The other quantities are unchecked. Measured with Al alone, in other stacks: +40 mV for each 10¹⁴/cm² (Suarez-Segovia et al., IEEE Electron Device Letters), and +0.12 V for 0.56 nm of its oxide (Zheng et al., IEEE Transactions on Electron Devices, 2022).", "limits": "There is no silicon channel, gate metal or fixed charge, and the layer was put at the interface by hand. The potentials have no explicit long-range electrostatics. PET-MAD's energies favour large dipoles more than r²SCAN's do, so it probably exaggerates differences between layers. The slab's free faces can set its gap. The melt's height is fixed by an assumed volume for each oxide, which the added thickness mostly repeats.", "note": "This is one small glass. Its step scatters from glass to glass by 0.6 to 1.2 V, depending on the layer, so only the mean of many is a prediction. A state's shares are as the DFT code divides it among the atoms, and another division would give other shares.", "zero_of_the_shifts": "The blank only adds HfO₂ to HfO₂, which should shift nothing, yet its vacuum step lies 0.26 ± 0.05 V from that of the stack with no layer, for an unknown cause. So the zero of these shifts is unsure by about that much, and those from the blank were mostly more negative than the measured ones.", "threshold_shift_of_all_cells_V": {"mean": 0.101, "standard_error": 0.066, "cells": 125, "mean_from_the_stack_with_no_layer": 0.368}, "r2SCAN": {"vacuum_step_hafnia_less_silica_eV": -1.707, "slab_gap_eV": 3.595, "highest_filled_state_shares": {"O": 0.94, "Si": 0.02, "Hf": 0.04, "Ta": 0.0, "Al": 0.0}, "lowest_empty_state_shares": {"O": 0.34, "Si": 0.0, "Hf": 0.03, "Ta": 0.63, "Al": 0.0}, "threshold_shift_V": 0.122, "largest_force_left_eV_per_angstrom": 0.106, "dopants": {"Al": {"effective_coordination_number": 3.93, "oxygen_bond_angstrom": 1.782, "share_of_its_oxygens_on_Si": 0.53, "share_of_its_oxygens_on_Hf": 0.27}, "Ta": {"effective_coordination_number": 4.65, "oxygen_bond_angstrom": 1.932, "share_of_its_oxygens_on_Si": 0.12, "share_of_its_oxygens_on_Hf": 0.53}}, "Si_O_Si_bridges": 43, "oxygens_on_one_Si": 10, "O_O_bonds": 0}, "structure_from_the_learned_potentials": {"cell_angstrom": [10.5, 10.5, 29.0], "elements": "O O Si O O O O Si O O O Si O O O Si O Si Si O O O O O O O Si O Si Si O O O Si O O Si O Si O Si O O O O Si O O Si O Si O O O O Si O O Si O O Si Si O O Si Si O Si Si O O O Hf O Hf O Hf Hf Hf Hf Hf O O O O O Hf O O O O O O O Hf O Hf O Hf O Hf O O Hf O Hf O Hf O O O Hf O O O O Hf O O O O O Hf O Hf Hf O O O Hf O Hf O O O O Hf O Hf O O O O O O Ta O O Al O O O O Al O O O O Ta O Al O Al Ta Ta O O", "tags": "011101100111100111110100110110010101000001100110000011000111101100001101111222121222221211121211222122211122121111222122121211211211111122222121111111111111111111111111", "positions_angstrom": [[8.967, 6.445, 8.184], [7.186, 0.443, 13.991], [1.894, 3.266, 11.869], [4.848, 6.817, 9.739], [9.405, 0.626, 8.07], [9.433, 4.059, 12.974], [9.431, 4.78, 10.328], [9.169, 3.607, 6.315], [5.308, 5.463, 5.356], [5.807, 2.762, 13.095], [7.389, 8.627, 12.79], [7.402, 7.34, 11.784], [1.443, 7.486, 11.299], [7.286, 8.563, 7.948], [1.901, 3.538, 7.597], [0.331, 0.556, 11.924], [0.033, 4.517, 15.515], [2.071, 4.366, 8.962], [8.989, 10.49, 9.458], [2.666, 9.481, 9.629], [4.008, 9.13, 7.436], [3.668, 4.659, 9.083], [6.119, 5.39, 7.789], [0.86, 5.498, 8.857], [7.38, 0.252, 9.642], [8.022, 1.905, 12.121], [3.455, 10.267, 8.432], [7.226, 4.352, 11.562], [2.336, 8.822, 11.086], [6.698, 5.622, 6.237], [3.082, 10.198, 5.275], [9.981, 0.608, 10.56], [2.336, 0.606, 7.608], [8.537, 1.206, 13.492], [7.866, 4.524, 5.89], [0.82, 2.089, 12.267], [9.377, 0.523, 6.443], [7.292, 7.122, 5.881], [1.704, 3.716, 5.994], [3.676, 7.601, 5.141], [1.979, 0.696, 6.013], [1.587, 10.044, 11.911], [5.921, 6.762, 12.091], [3.804, 6.419, 7.321], [4.608, 0.813, 8.955], [4.307, 2.811, 13.686], [6.035, 2.368, 10.414], [8.884, 2.026, 5.991], [8.414, 7.812, 8.858], [9.402, 3.874, 7.9], [4.685, 5.792, 8.512], [0.396, 0.261, 5.866], [1.786, 3.478, 10.29], [4.077, 1.439, 14.587], [2.661, 4.949, 5.431], [9.754, 5.168, 8.805], [0.123, 4.007, 5.633], [1.389, 4.53, 12.792], [6.74, 2.854, 11.776], [3.513, 5.778, 11.89], [7.546, 7.545, 10.202], [7.172, 8.71, 6.314], [8.759, 4.853, 11.799], [5.522, 0.024, 11.429], [8.358, 9.813, 5.945], [4.127, 9.036, 5.82], [3.829, 6.07, 5.738], [2.122, 2.226, 5.437], [4.504, 6.898, 11.336], [5.872, 0.792, 10.055], [5.762, 9.239, 5.648], [9.475, 8.927, 9.316], [6.829, 9.553, 16.48], [9.274, 5.879, 16.094], [5.345, 9.41, 14.36], [3.777, 9.397, 22.324], [0.276, 5.516, 23.804], [2.024, 1.561, 23.428], [7.041, 7.956, 15.08], [7.273, 4.153, 22.334], [5.528, 5.233, 19.622], [2.026, 6.813, 23.432], [9.016, 5.564, 21.853], [7.278, 7.961, 23.859], [9.013, 0.313, 21.841], [0.275, 7.959, 23.855], [4.034, 6.65, 19.371], [0.275, 4.15, 22.33], [7.298, 4.298, 20.212], [4.168, 0.415, 16.781], [5.452, 9.175, 18.59], [5.528, 8.283, 22.044], [0.318, 7.614, 16.581], [2.024, 5.562, 21.849], [6.937, 6.729, 19.492], [0.226, 8.643, 18.552], [7.273, 2.708, 23.857], [7.275, 9.399, 22.324], [9.022, 3.037, 22.041], [5.458, 0.412, 19.759], [9.024, 8.283, 22.04], [0.274, 9.398, 22.326], [7.27, 0.266, 23.799], [1.97, 9.77, 18.157], [7.41, 8.454, 18.44], [5.736, 6.545, 15.165], [9.021, 1.562, 23.427], [5.523, 3.036, 22.043], [2.067, 0.665, 19.669], [5.526, 5.565, 21.851], [3.568, 9.597, 20.234], [5.39, 4.716, 17.735], [8.763, 5.64, 19.77], [3.834, 1.526, 19.562], [3.777, 0.263, 23.797], [2.027, 3.034, 22.038], [0.275, 2.706, 23.85], [8.848, 0.671, 19.682], [5.522, 0.314, 21.839], [3.776, 7.958, 23.855], [7.415, 9.63, 20.23], [2.025, 8.284, 22.04], [7.083, 1.483, 19.349], [5.527, 6.812, 23.437], [9.282, 7.487, 19.229], [5.767, 4.749, 15.861], [5.523, 1.559, 23.427], [1.501, 2.35, 14.823], [9.302, 2.35, 17.519], [0.267, 0.266, 23.797], [3.549, 8.387, 18.577], [9.036, 9.859, 18.167], [2.232, 5.487, 19.704], [0.286, 9.799, 20.202], [0.249, 4.514, 20.14], [1.654, 1.846, 17.519], [7.272, 5.516, 23.815], [9.024, 6.814, 23.436], [3.772, 2.706, 23.857], [3.775, 4.15, 22.331], [2.022, 0.311, 21.844], [9.493, 4.902, 18.041], [3.775, 5.516, 23.806], [3.785, 4.303, 20.26], [3.82, 8.366, 11.664], [7.771, 4.384, 15.866], [5.693, 0.362, 15.684], [9.761, 0.207, 13.106], [4.284, 3.978, 14.788], [6.176, 9.895, 12.87], [3.265, 7.82, 16.581], [6.619, 1.961, 16.135], [0.247, 1.887, 19.684], [9.136, 2.162, 14.675], [0.162, 3.495, 14.104], [1.859, 7.098, 14.047], [1.661, 7.337, 19.128], [8.635, 6.41, 12.187], [1.732, 10.028, 15.308], [2.422, 1.203, 15.904], [1.795, 4.414, 18.092], [1.944, 6.245, 12.473], [3.338, 2.807, 12.402], [8.254, 2.681, 16.147], [0.268, 3.325, 18.338], [1.801, 8.132, 15.544], [8.731, 7.07, 14.652], [7.722, 7.163, 16.932]]}, "structure_after_r2SCAN": {"cell_angstrom": [10.5, 10.5, 29.0], "elements": "O O Si O O O O Si O O O Si O O O Si O Si Si O O O O O O O Si O Si Si O O O Si O O Si O Si O Si O O O O Si O O Si O Si O O O O Si O O Si O O Si Si O O Si Si O Si Si O O O Hf O Hf O Hf Hf Hf Hf Hf O O O O O Hf O O O O O O O Hf O Hf O Hf O Hf O O Hf O Hf O Hf O O O Hf O O O O Hf O O O O O Hf O Hf Hf O O O Hf O Hf O O O O Hf O Hf O O O O O O Ta O O Al O O O O Al O O O O Ta O Al O Al Ta Ta O O", "tags": "011101100111100111110100110110010101000001100110000011000111101100001101111222121222221211121211222122211122121111222122121211211211111122222121111111111111111111111111", "positions_angstrom": [[8.967, 6.445, 8.184], [7.193, 0.493, 14.02], [1.839, 3.314, 11.856], [4.826, 6.822, 9.742], [9.405, 0.626, 8.07], [9.412, 4.137, 12.96], [9.396, 4.825, 10.329], [9.169, 3.607, 6.315], [5.308, 5.463, 5.356], [5.761, 2.748, 13.039], [7.322, 8.724, 12.732], [7.368, 7.402, 11.776], [1.443, 7.521, 11.268], [7.286, 8.563, 7.948], [1.901, 3.538, 7.597], [0.318, 0.584, 11.94], [-0.076, 4.695, 15.53], [2.069, 4.374, 8.955], [8.984, 10.488, 9.457], [2.66, 9.517, 9.638], [4.008, 9.13, 7.436], [3.665, 4.66, 9.087], [6.119, 5.39, 7.789], [0.86, 5.498, 8.857], [7.377, 0.244, 9.652], [8.012, 1.947, 12.118], [3.455, 10.267, 8.432], [7.193, 4.402, 11.585], [2.332, 8.862, 11.09], [6.698, 5.622, 6.237], [3.082, 10.198, 5.275], [9.958, 0.591, 10.583], [2.336, 0.606, 7.608], [8.528, 1.28, 13.505], [7.866, 4.524, 5.89], [0.807, 2.114, 12.242], [9.377, 0.523, 6.443], [7.292, 7.122, 5.881], [1.704, 3.716, 5.994], [3.676, 7.601, 5.141], [1.979, 0.696, 6.013], [1.574, 10.066, 11.936], [5.902, 6.797, 12.097], [3.804, 6.419, 7.321], [4.608, 0.813, 8.955], [4.26, 2.895, 13.618], [6.083, 2.415, 10.351], [8.884, 2.026, 5.991], [8.414, 7.812, 8.858], [9.402, 3.874, 7.9], [4.685, 5.792, 8.512], [0.396, 0.261, 5.866], [1.739, 3.507, 10.279], [3.964, 1.567, 14.561], [2.661, 4.949, 5.431], [9.754, 5.168, 8.805], [0.123, 4.007, 5.633], [1.358, 4.587, 12.795], [6.732, 2.888, 11.746], [3.491, 5.832, 11.926], [7.526, 7.553, 10.191], [7.172, 8.71, 6.314], [8.722, 4.926, 11.794], [5.483, 0.135, 11.424], [8.358, 9.813, 5.945], [4.127, 9.036, 5.82], [3.829, 6.07, 5.738], [2.122, 2.226, 5.437], [4.487, 6.932, 11.338], [5.878, 0.832, 10.029], [5.762, 9.239, 5.648], [9.472, 8.926, 9.317], [6.625, 9.724, 16.508], [9.144, 6.067, 16.065], [5.262, 9.586, 14.321], [3.518, 9.605, 22.288], [0.016, 5.724, 23.768], [1.765, 1.769, 23.391], [6.915, 8.136, 15.073], [7.013, 4.361, 22.298], [5.28, 5.387, 19.556], [1.766, 7.021, 23.396], [8.756, 5.772, 21.816], [7.018, 8.169, 23.822], [8.754, 0.521, 21.804], [0.016, 8.167, 23.818], [3.79, 6.8, 19.299], [0.015, 4.358, 22.293], [7.046, 4.486, 20.184], [4.043, 0.632, 16.789], [5.208, 9.32, 18.583], [5.269, 8.491, 22.007], [0.148, 7.797, 16.552], [1.765, 5.77, 21.812], [6.685, 6.883, 19.4], [-0.016, 8.822, 18.515], [7.013, 2.916, 23.82], [7.015, 9.607, 22.288], [8.762, 3.245, 22.004], [5.218, 0.588, 19.707], [8.765, 8.491, 22.004], [0.014, 9.606, 22.289], [7.01, 0.474, 23.762], [1.731, 9.948, 18.117], [7.178, 8.634, 18.414], [5.611, 6.728, 15.154], [8.761, 1.771, 23.39], [5.264, 3.245, 22.006], [1.827, 0.85, 19.624], [5.267, 5.773, 21.814], [3.314, 9.782, 20.2], [5.208, 4.862, 17.671], [8.509, 5.828, 19.727], [3.598, 1.701, 19.535], [3.517, 0.471, 23.761], [1.767, 3.242, 22.001], [0.016, 2.914, 23.813], [8.621, 0.85, 19.65], [5.263, 0.522, 21.802], [3.516, 8.166, 23.818], [7.172, 9.815, 20.195], [1.766, 8.492, 22.004], [6.847, 1.658, 19.323], [5.267, 7.02, 23.4], [9.044, 7.685, 19.25], [5.642, 4.917, 15.803], [5.264, 1.767, 23.391], [1.421, 2.532, 14.822], [9.106, 2.554, 17.468], [0.008, 0.474, 23.76], [3.306, 8.553, 18.552], [8.813, 10.049, 18.133], [1.989, 5.679, 19.67], [0.037, 9.992, 20.163], [0.003, 4.689, 20.107], [1.475, 2.013, 17.515], [7.012, 5.724, 23.778], [8.764, 7.022, 23.4], [3.512, 2.914, 23.82], [3.516, 4.358, 22.295], [1.763, 0.519, 21.808], [9.268, 5.101, 18.013], [3.516, 5.724, 23.77], [3.531, 4.487, 20.225], [3.82, 8.41, 11.663], [7.639, 4.57, 15.787], [5.557, 0.542, 15.647], [9.76, 0.279, 13.15], [4.241, 4.115, 14.659], [6.154, 10.018, 12.849], [3.057, 7.984, 16.565], [6.488, 2.147, 16.04], [0.01, 2.073, 19.654], [9.066, 2.286, 14.671], [0.13, 3.68, 14.123], [1.729, 7.211, 14.024], [1.422, 7.536, 19.131], [8.603, 6.479, 12.201], [1.612, 10.204, 15.288], [2.301, 1.365, 15.914], [1.563, 4.619, 18.053], [1.914, 6.31, 12.476], [3.305, 2.879, 12.335], [8.115, 2.868, 16.056], [0.049, 3.517, 18.307], [1.627, 8.294, 15.487], [8.596, 7.244, 14.625], [7.606, 7.369, 16.906]]}, "run_times": ["melt and quench of 2 cells with the learned potential PET-MAD, 64 runs (168 atoms): 2,241 to 5,120 s each on 4 vCPUs (AMD EPYC, Intel Xeon).", "r²SCAN relaxation, 128 runs (168 atoms): 85 to 1,260 s each on 16 vCPUs (AMD EPYC, Intel Xeon).", "HSE06 single point, 3 runs (168 atoms): 426 to 1,190 s each on 16 vCPUs (AMD EPYC, Intel Xeon)."]}